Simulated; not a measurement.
{"formula": "Sc2RuPt", "space_group": "Fm-3m", "property": "relaxed structure and formation energy", "method": {"name": "r²SCAN", "program": "dft", "known_error": "On alloys and other crystals with few anions or none in our tests, it missed measured formation enthalpies by 0.05 eV per atom and volumes by 1.5% on average. Its competing phases and elements may have used any of our builds. Put on one zero, their energies agreed within 0.13 meV per atom in nine of ten, but about one magnetic run in fifty ended in another state."}, "notes": ["A learned potential took the relaxation's first steps, and DFT finished it. No distortion of lower symmetry was looked for, except any that an order of spins or orbitals brings, so the crystal may be unstable against one.", "The values with spin–orbit coupling rest on a further run, with no atom moved. All the others leave it out.", "The hull is built from a list of measured and predicted phases of these elements, in the same method. Most of those were relaxed by a learned potential and then loosely by DFT, which in a few left the potential's cell as it was.", "In our tests the cohesive energies of 22 transition metals missed by 0.4 eV per atom on average, and a compound carries its elements' errors in proportion.", "The states at the Fermi level are averaged over about 0.1 eV.", "The formation energy is relative to hcp Sc (ferromagnetic in r²SCAN, unlike the real metal; the moments lower that metal by about 40 meV per Sc atom), hcp Ru and fcc Pt.", "The relaxed crystal is itself among the listed phases, one from the Materials Project."], "structure": {"cell": {"a": 6.453}, "sites": [["Sc", "8c", 0.25, 0.25, 0.25], ["Ru", "4a", 0, 0, 0], ["Pt", "4b", 0.5, 0.5, 0.5]], "relaxed_in": "r²SCAN", "before_relaxation": {"source": "a calculated one from the Materials Project", "space_group": "Fm-3m", "cell": {"a": 6.465}, "sites": [["Sc", "8c", 0.25, 0.25, 0.25], ["Ru", "4a", 0, 0, 0], ["Pt", "4b", 0.5, 0.5, 0.5]]}}, "values": {"formation_energy_eV_per_atom": -1.025, "energy_above_hull_meV_per_atom": 16, "cohesive_energy_eV_per_atom": 6.03, "band_gap_eV": 0.0, "states_at_fermi_level_per_eV_per_atom": 0.23, "unenhanced_sommerfeld_coefficient_mJ_per_K2_per_mol_of_atoms": 0.54, "density_g_per_cm3": 9.54, "volume_Å3_per_atom": 16.8, "magnetic_order": "none", "formation_energy_with_spin_orbit_eV_per_atom": -1.017, "band_gap_with_spin_orbit_eV": 0.0, "states_at_fermi_level_with_spin_orbit_per_eV_per_atom": 0.22, "dimensions_of_bonding": 3, "is_polar": false, "nearest_neighbours_Å": {"Sc–Pt": 2.79, "Sc–Ru": 2.79}, "neighbours": {"Sc": "4 Ru at 2.79 Å, 4 Pt at 2.79 Å and 6 Sc at 3.23 Å", "Ru": "8 Sc at 2.79 Å and 6 Pt at 3.23 Å", "Pt": "8 Sc at 2.79 Å and 6 Ru at 3.23 Å"}, "lowest_mixture_of_other_formulas": [{"formula": "Sc3RuPt2", "space_group": "P4/mmm", "share_of_atoms": 0.5, "formation_energy_eV_per_atom": -1.127, "structure_is_from": "Alexandria"}, {"formula": "Sc3Ru2Pt", "space_group": "P-3m1", "share_of_atoms": 0.5, "formation_energy_eV_per_atom": -0.902, "structure_is_by_analogy": true}], "energy_above_that_mixture_meV_per_atom": -11}, "notes_on_the_results": {"notes": ["The crystal lies 16 meV per atom above another structure of this formula, one from Alexandria in space group P4/mmm. That structure has a formation energy of −1.041 eV per atom and 16.9 Å³ per atom, and is listed with 4 atoms in its primitive cell. On its own mesh of k-points, that structure's gap is zero in r²SCAN.", "No lower state came from starting with parallel spins.", "Its electrons could fill whole bands, but these overlap the next by at least 0.91 eV."]}, "run_times": {"relaxation_and_ground_state": ["The learned potential PET-MAD, first guess at the structure, which DFT may not use (4 atoms): 13 s on 4 vCPUs (Intel Xeon).", "r²SCAN single point, 4 runs (4 atoms): from 3 s (5×5×5 k-mesh, spin-polarised) to 8 s (8×8×8 k-mesh, spin-polarised, light settings) on 4 vCPUs, summing to 20 s.", "r²SCAN relaxation, 2 runs (4 atoms): 7 s (8×8×8 k-mesh, 4 steps) and 12 s (15×15×15 k-mesh, 3 steps) on 4 vCPUs (Intel Xeon).", "r²SCAN single point with band energies (4 atoms, 9×9×9 k-mesh, bands at 132 k-points): 7 s on 4 vCPUs (Intel Xeon 6975P-C).", "r²SCAN single point with density of states (4 atoms, 13×13×13 k-mesh): 6 s on 4 vCPUs (Intel Xeon Platinum 8488C).", "r²SCAN+SOC single point with density of states (4 atoms, 13×13×13 k-mesh): 14 s on 4 vCPUs (Intel Xeon 6975P-C).", "Together these used 5.3 vCPU-minutes."]}}